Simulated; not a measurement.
{"formula": "Rb2LiGaF6", "space_group": "R-3m", "property": "surface energy and band edges", "of": {"face": "(0 0 0 1)", "terminations": ["half a plane of Li, with Rb at 0.58 Å beneath it as cut", "half a plane of Li, with RbF3 at 1.58 Å beneath it as cut"]}, "method": {"name": "r²SCAN on a slab, with HSE06 for the band edges that are marked so", "program": "dft", "known_error": "In our tests on ten faces, ionisation energies were on average 0.4 eV off in HSE06 and 0.8 in r²SCAN, and up to 1.1 and 1.7 too low (MgO), and seven faces' affinities 0.3 and 0.4 eV off on average, and up to 0.9 and 1.2; the surface energy is untested."}, "notes": ["The band edges are the crystal's own, and leave out the face's states in the gap, which either side may hold.", "The cut leaves half of one plane on each side, and a face that ends in a whole plane can have very different values.", "The cut breaks 20.3 Rb–F (2.86 to 2.99 Å) and 10.2 Li–F (2.02 to 2.17 Å) bonds per nm², for the two new faces together.", "The slab's two sides differ, so its energy and stress are their means, and any pair of numbers is in the order of the terminations.", "The slab is bare and stoichiometric. A learned potential (PET-OMat) chose its cut and starting positions, from which r²SCAN relaxed it, with its middle held. A reconstruction may have been missed.", "The remaining notes are on the crystal's structure and ground state.", "The gap of a halide in r²SCAN is typically 25 to 35% too narrow, by our tests."], "caution": "Some of these results are doubtful; see the notes after them.", "structure": {"cell": {"a": 5.839, "c": 28.397}, "sites": [["Rb", "6c", 0, 0, 0.1275], ["Rb", "6c", 0, 0, 0.2833], ["Li", "6c", 0, 0, 0.4039], ["Ga", "3a", 0, 0, 0], ["Ga", "3b", 0, 0, 0.5], ["F", "18h", 0.1481, 0.8519, 0.4593], ["F", "18h", 0.1559, 0.8441, 0.0381]], "relaxed_in": "r²SCAN", "starting_structure": "a measured one from the Crystallography Open Database", "slab": {"atoms": 120, "thickness_A": 28.4, "surface_cell": {"a": 5.84, "b": 10.11, "gamma": 90.0}}}, "values": {"mean_surface_energy_J_per_m2": 0.48, "ionisation_energy_eV": [7.42, 6.86], "electron_affinity_eV": [-0.06, -0.61], "ionisation_energy_hse06_eV": [8.55, 8.0], "electron_affinity_hse06_eV": [-0.34, -0.9], "filled_surface_states_above_valence_top_eV": 0.47, "mean_tensile_surface_stress_averaged_over_directions_N_per_m": -0.2, "outer_atoms_move_out_from_slab_middle_A": [{"Li": -0.56}, {"Li": -0.37}]}, "ground_state": {"method": "r²SCAN", "program": "dft", "energy_above_hull_meV_per_atom": 0, "magnetic_order": "none"}, "notes_on_the_results": {"notes": ["The slab's lowest empty level lies 1.0 eV below the crystal's conduction band. It isn't counted as a state of the face, since it is bound by under 0.7 eV, if at all, and so probably spreads into the vacuum.", "The gap is wider than any in our tests, so the band edges may be off by more than in those."]}, "run_times": {"this_property": ["The learned potential PET-OMat, first guess at the structure, which DFT may not use (20 atoms): 14 s on 4 vCPUs (AMD EPYC).", "The learned potential PET-OMat, screening and relaxations of candidate slabs, 4 runs: from 91 s (at most 128 atoms, 1 face) to 12 min (at most 128 atoms, 14 faces) on 16 vCPUs, summing to 21 min.", "r²SCAN relaxation in a fixed cell, 2 runs (6 k-points, cell with vacuum): 4 s (60 atoms, 5 steps) and 5 s (100 atoms, 4 steps) on one H100 GPU.", "r²SCAN relaxation in a fixed cell, 4 runs (cell with vacuum): from 45 s (80 atoms, 6 k-points, 5 steps) to 91 s (120 atoms, 6 k-points, 5 steps) on 16 vCPUs (Intel Xeon), summing to 4.1 min.", "r²SCAN single point, 7 runs (cell with vacuum): from 29 s (60 atoms, 8 k-points) to 72 s (120 atoms, 8 k-points) on 16 vCPUs (Intel Xeon), summing to 5.3 min.", "r²SCAN single point, 4 runs: from 18 s (20 atoms, 36 k-points) to 54 s (60 atoms, 6 k-points, cell with vacuum) on 4 vCPUs, summing to 2.4 min.", "r²SCAN single point, 2 runs (8 k-points, cell with vacuum): 4 s (100 atoms) and 6 s (120 atoms) on one H100 GPU.", "r²SCAN single point with band energies, 3 runs (cell with vacuum): from 86 s (100 atoms, 8 k-points, bands at 18 k-points) to 3.6 min (120 atoms, 8 k-points, bands at 18 k-points) on 16 vCPUs (Intel Xeon), summing to 7.0 min.", "r²SCAN single point with band energies, 2 runs (20 atoms, bands at 1 k-point): 3 s (25 k-points) and 7 s (36 k-points) on 4 vCPUs.", "HSE06 single point, 4 runs: from 11 s (20 atoms, 25 k-points) to 2.8 min (80 atoms, 4 k-points, cell with vacuum) on 16 vCPUs, summing to 6.7 min.", "Together these used 12 vCPU-hours and 19 s of an H100.", "These runs were for 3 cuts of its faces together."]}}